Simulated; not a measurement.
{"film": "amorphous InGaZnO₄ of low density (5.24 g/cm³)", "defect": "one H in an oxygen vacancy", "method": "Plane-wave PAW DFT in VASP 6.6.1, with the potentials In_d, Ga_d_GW, Zn, O and H, at 450 eV, in a periodic amorphous cell of about 72 metal atoms, made self-consistent at the one k-point (¼, ¼, ¼). Each run begins with a rough one in PBEsol, which in a charged cell gives a BRMIX warning, as it starts from neutral atoms. Every run is a single point at a structure that r²SCAN relaxed in our DFT code, in a cell that a learned potential had quenched. A defect's structure is a minimum from a search about one site. It needn't be the lowest there, nor its charge the stable one. The cell has one defect for about 100 O, and a uniform background cancels any charge. Its O are matched to the perfect film's by the least movement, which also names any vacant site, and a distance from the defect is from the nearest of that site and its H. r²SCAN and LAK are meta-GGAs, and HSE06 is a screened hybrid. A hyperfine coupling, as ESR or ENDOR sees it, is between the cell's one unpaired electron and a nucleus, with the atoms at rest, scalar relativity and no spin–orbit coupling. It has an isotropic (Fermi contact) part and a dipolar one, and its principal values include both. The core's polarisation is included for O, and left out for the metals. The nuclear g-factors are 5.586 for ¹H, −0.758 for ¹⁷O, 1.231 for ¹¹⁵In, 1.344 for ⁶⁹Ga and 0.350 for ⁶⁷Zn, from PySCF's table. An atom's spin is that within its own sphere, so the atoms' spins add up to less than one, and H's small sphere holds only about 37% of a neutral H atom's. The spread is the share of the atoms over which the spin lies, by the participation ratio of their spins' sizes. The pattern's standard deviation is that in field of all the ESR lines together, resolved splittings included, from the couplings of all the cell's In, Ga and H, taken as those isotopes, over all directions, at a g of 2 and in a much greater field. It isn't one line's width, and where one nucleus gives most of it, ESR may see separate lines. In, Ga and Zn count as bonded to O within 2.65, 2.35 and 2.5 Å, and to H within 2.45, 2.2 and 2.25, and H to O within 1.3.", "film's_making": "The film is modelled by 8 cubic, periodic and stoichiometric cells of 168 atoms, with no surface and no hydrogen of their own. A learned potential cooled each from a melt, at 10 K/ps from 1,900 to 700 K, in a swollen box that it then released, which left it less dense, with wider voids. r²SCAN relaxed the cells to zero pressure, though a cube keeps a shear stress of about 1 GPa, and aged them: it put a vacancy (neutral, and +2) or a proton at each O, or a hydride beside each metal atom, relaxed, undid that and relaxed again, and kept any form that was over 0.04 eV lower with no O–O or metal–metal bond. A wider search can still find lower ones. A sputtered or ALD film isn't made so, and its structure may differ.", "known_errors": "Such a form is almost never the stable one, and many sites have none. Of about 2,100, 99% lay over the mean of the two neighbouring charges in HSE06, and a neutral H atom by 1.7 to 3.2 eV. In eight small radicals in r²SCAN, each element's largest principal values were on average within 3% of those of PySCF with all electrons. In another, whose spin lies in a p orbital of O, r²SCAN's isotropic part there was 50% too large, and HSE06's 4%. At a Zn with spin in its d shell, the core's term that is left out can exceed the isotropic coupling. In six defects' cells in r²SCAN, four k-points moved the largest isotropic coupling by at most 3%, though in three the gap closed, so a larger cell, which wasn't tried, might not hold the electron so. LAK's and HSE06's values are at r²SCAN's structure, and would differ at their own. No second code has repeated a film.", "lab_check": "Against the largest principal values at ten nuclei, of interstitial Zn in ZnSe, H in CaF₂, muonium in MgO and the radicals ZnH, GaO and InO, HSE06's median miss was 5%, with eight within 30%, which passes our bars of 15% and three quarters. r²SCAN's was 5%, and LAK's 6%. But the only Ga and In among them, in GaO and InO, were 46 and 68% too small in HSE06, 30 and 44% in r²SCAN, and 10 and 12% in LAK. We found no measured coupling of a vacancy, or in a film.", "series": "Hyperfine couplings: single H atoms in oxygen vacancies in amorphous InGaZnO₄ of low density (5.24 g/cm³)", "cell": {"name": "cell 8, site 75, from a later search", "atoms_with_no_defect": "In24 Ga24 Zn24 O96", "side_Å": 13.34, "film's_density_g/cm³": 5.24}, "charge": "0", "hydrogen_is": "H on metal", "metals_about_the_vacant_site_in_the_perfect_film": "Ga2Zn", "atoms_within_4_Å_of_the_defect_or_described_below,_by_their_numbers_in_this_cell,_xyz_in_Å": "the vacant site: -0.17 0.07 0.05; H 167: 0.00 0.00 0.00; Ga 25: 1.35 -0.19 0.91; Ga 28: -0.85 -0.62 -1.51; O 162: -2.57 -0.41 -0.88; O 138: -0.13 0.63 -2.57; O 75: 2.37 -1.38 -0.09; O 108: 0.88 -0.75 2.55; In 2: 1.37 1.91 -1.73; O 137: -1.91 2.45 0.13; O 150: -0.34 -2.35 -1.79; O 157: 2.52 1.23 1.24; Zn 71: -2.97 1.07 0.99; O 145: -3.05 -0.07 2.53; O 106: 3.29 1.01 -1.85; Ga 30: 1.42 -3.00 -2.10; Zn 51: -2.16 3.03 -1.75; In 15: 0.97 -5.87 -0.17; In 14: -2.53 5.29 -3.80; In 1: 4.79 2.37 -1.67", "electrons": "one more than O²⁻, OH⁻, H⁻ and H₂ need", "energy_over_the_mean_of_the_two_neighbouring_charges'_forms_in_HSE06_in_dft,_which_is_positive_if_this_form_is_never_the_stable_one_eV": 1.21, "spin's_spread": {"r²SCAN": 0.02, "LAK": 0.021, "HSE06": 0.017}, "atom_with_the_most_spin_in_its_sphere": {"r²SCAN": "In 2", "LAK": "In 2", "HSE06": "In 2"}, "nuclei,_which_are_any_H_and_the_atoms_with_the_most_spin_or_contact_density": [{"nucleus": "¹H of atom 167", "neighbours_(and_how_many_O_each_metal_has)": "Ga at 1.64 Å (3 O), Ga at 1.84 Å (3 O); nearest O at 2.65 and 2.74 Å", "spin_in_s,_p_and_d": {"r²SCAN": "0.007 0.000 0.000", "LAK": "0.008 0.000 0.000", "HSE06": "0.006 0.000 0.000"}, "isotropic_coupling_MHz": {"r²SCAN": 28.4, "LAK": 30.3, "HSE06": 23.6}, "principal_values_MHz": {"r²SCAN": [25.5, 26.6, 33.0], "LAK": [27.4, 28.7, 34.8], "HSE06": [20.5, 21.6, 28.8]}}, {"nucleus": "¹¹⁵In of atom 2", "neighbours": "O at 2.08, 2.12 and 2.14 Å; nearest metal Zn at 3.08 Å", "from_the_defect_Å": 2.92, "in_the_perfect_film": "O at 2.05, 2.08, 2.08, 2.14 and 2.38 Å; nearest metal Zn at 3.01 Å", "moved_from_there_Å": 2.21, "spin_in_s,_p_and_d": {"r²SCAN": "0.223 0.107 -0.007", "LAK": "0.231 0.106 -0.011", "HSE06": "0.257 0.104 -0.002"}, "isotropic_coupling_MHz": {"r²SCAN": 7109, "LAK": 7396, "HSE06": 7353}, "principal_values_MHz": {"r²SCAN": [7007, 7009, 7313], "LAK": [7288, 7292, 7609], "HSE06": [7244, 7247, 7567]}}, {"nucleus": "¹⁷O of atom 106", "neighbours_(and_how_many_O_each_metal_has)": "Zn at 1.90 Å (4 O), In at 2.03 Å (5 O), In at 2.12 Å (3 O)", "from_the_defect_Å": 3.9, "in_the_perfect_film": "Zn at 1.88 Å (4 O), In at 2.03 Å (5 O), In at 2.08 Å (5 O)", "moved_from_there_Å": 0.31, "spin_in_s,_p_and_d": {"r²SCAN": "0.006 0.055 0.000", "LAK": "0.006 0.056 0.000", "HSE06": "0.007 0.055 0.000"}, "isotropic_coupling_MHz": {"r²SCAN": -56.7, "LAK": -57.1, "HSE06": -60.5}, "principal_values_MHz": {"r²SCAN": [-45.6, -46.2, -78.4], "LAK": [-46.5, -47.0, -77.7], "HSE06": [-48.9, -49.6, -83.1]}}, {"nucleus": "¹⁷O of atom 138", "neighbours_(and_how_many_O_each_metal_has)": "Ga at 1.79 Å (3 O), Zn at 2.03 Å (4 O), In at 2.14 Å (3 O)", "from_the_defect_Å": 2.65, "in_the_perfect_film": "Ga at 1.81 Å (4 O), Zn at 2.01 Å (4 O), In at 2.08 Å (5 O)", "moved_from_there_Å": 0.54, "spin_in_s,_p_and_d": {"r²SCAN": "0.005 0.051 0.000", "LAK": "0.005 0.052 0.000", "HSE06": "0.006 0.052 0.000"}, "isotropic_coupling_MHz": {"r²SCAN": -46.9, "LAK": -47.8, "HSE06": -47.5}, "principal_values_MHz": {"r²SCAN": [-36.4, -37.0, -67.4], "LAK": [-38.2, -38.4, -66.9], "HSE06": [-36.5, -37.2, -68.9]}}, {"nucleus": "⁶⁹Ga of atom 28", "neighbours": "O at 1.79, 1.82 and 1.85 Å; H at 1.84 Å; nearest metal Ga at 3.29 Å", "from_the_defect_Å": 1.83, "in_the_perfect_film": "O at 1.81, 1.84, 1.86 and 1.88 Å; nearest metal Zn at 2.86 Å", "moved_from_there_Å": 0.12, "spin_in_s,_p_and_d": {"r²SCAN": "0.000 0.006 0.000", "LAK": "0.000 0.006 0.000", "HSE06": "-0.001 0.006 0.000"}, "isotropic_coupling_MHz": {"r²SCAN": -9.5, "LAK": -13.7, "HSE06": -12.8}, "principal_values_MHz": {"r²SCAN": [-0.5, -13.7, -14.3], "LAK": [-4.6, -18.0, -18.6], "HSE06": [-4.2, -16.9, -17.4]}}, {"nucleus": "¹¹⁵In of atom 15", "neighbours": "O at 2.03, 2.06, 2.07 and 2.08 Å; nearest metal In at 3.36 Å", "from_the_defect_Å": 5.95, "in_the_perfect_film": "O at 2.04, 2.08, 2.11, 2.12 and 2.38 Å; nearest metal In at 3.37 Å", "moved_from_there_Å": 0.08, "spin_in_s,_p_and_d": {"r²SCAN": "0.002 0.001 0.000", "LAK": "0.002 0.001 0.000", "HSE06": "0.001 0.001 0.000"}, "isotropic_coupling_MHz": {"r²SCAN": 52.7, "LAK": 43.5, "HSE06": 40.7}, "principal_values_MHz": {"r²SCAN": [51.9, 52.0, 54.3], "LAK": [42.5, 42.6, 45.2], "HSE06": [39.9, 40.0, 42.1]}}, {"nucleus": "¹¹⁵In of atom 14", "neighbours": "O at 2.11, 2.13, 2.13, 2.16 and 2.21 Å; nearest metal Zn at 3.02 Å", "from_the_defect_Å": 6.9, "in_the_perfect_film": "O at 2.08, 2.14, 2.14, 2.17 and 2.22 Å; nearest metal Zn at 3.05 Å", "moved_from_there_Å": 0.11, "spin_in_s,_p_and_d": {"r²SCAN": "0.001 0.001 0.000", "LAK": "0.001 0.001 0.000", "HSE06": "0.001 0.000 0.000"}, "isotropic_coupling_MHz": {"r²SCAN": 42.2, "LAK": 35.0, "HSE06": 32.7}, "principal_values_MHz": {"r²SCAN": [41.5, 41.5, 43.7], "LAK": [34.2, 34.2, 36.7], "HSE06": [32.0, 32.1, 34.1]}}, {"nucleus": "¹¹⁵In of atom 1", "neighbours": "O at 2.03, 2.03, 2.13, 2.14 and 2.63 Å; nearest metal In at 3.36 Å", "from_the_defect_Å": 5.6, "in_the_perfect_film": "O at 2.03, 2.04, 2.10, 2.17 and 2.54 Å; nearest metal In at 3.35 Å", "moved_from_there_Å": 0.15, "spin_in_s,_p_and_d": {"r²SCAN": "0.001 0.000 0.001", "LAK": "0.001 -0.001 0.001", "HSE06": "0.001 0.000 0.000"}, "isotropic_coupling_MHz": {"r²SCAN": 38.3, "LAK": 21.6, "HSE06": 37.1}, "principal_values_MHz": {"r²SCAN": [37.0, 37.9, 40.0], "LAK": [20.2, 21.2, 23.4], "HSE06": [35.8, 36.5, 38.9]}}], "ESR_pattern's_standard_deviation_mT": {"whole": {"r²SCAN": 729.7, "LAK": 759.1, "HSE06": 754.6}, "without_the_nucleus_that_adds_most": {"r²SCAN": 9.3, "LAK": 7.1, "HSE06": 7.2}}, "run_times": ["r²SCAN single point with spin, and hyperfine couplings, in VASP (168 atoms): 2,364 s on 16 vCPUs (AMD EPYC).", "LAK single point with spin, and hyperfine couplings, in VASP (168 atoms): 1,913 s on 16 vCPUs (AMD EPYC).", "HSE06 single point with spin, and hyperfine couplings, in VASP (168 atoms): 3,230 s on 32 vCPUs (Intel Xeon)."]}